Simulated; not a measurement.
{"formula": "AgP15", "space_group": "P-1", "property": "Seebeck coefficient against doping and temperature", "of": {"carriers": "electrons"}, "method": {"name": "Boltzmann equation at a constant relaxation time, on r²SCAN's bands with spin–orbit coupling and without rVV10", "program": "The DFT code and BoltzTraP2 26.3.1", "known_error": "In our only tests with gaps over 1 eV in r²SCAN, on three oxides and TiCoSb, whose gaps reach 2.2 eV, it fell short of all 14 measured coefficients, typically by a third. Our checks add no k-points between the lines that a note describes, so a value can occasionally be off by several times what they show, above all where many bands cross near an edge, as in a supercell."}, "notes": ["Each mass is that of one parabolic band with as many electrons and the same conductivity or Seebeck coefficient. Those are of the electrons alone, and count the undoped crystal's own among them.", "The values without an axis are for grains of all orientations side by side. In so low a symmetry the axes are the conductivity's principal ones, which are found anew at each doping and temperature.", "While one sign of carrier conducts, the coefficient depends on how the relaxation time changes with energy, and not on its length. The second set of values has scattering in proportion to the density of states, which in doped crystals missed measurements by more, nearly always falling short, and sometimes had the wrong sign.", "The highest power factor is sought among the dopings of 10¹⁷ to 10²¹ per cm³ that give the coefficient the carriers' own sign, and leave the Fermi level within 0.5 eV of the gap.", "Doping only moves the Fermi level in the static crystal's bands, which is crude at 10²¹ per cm³. Phonon drag and polarons are left out, and whether the crystal can be so doped or so heated isn't calculated.", "The remaining notes are on the crystal's structure and ground state.", "The gap in r²SCAN+rVV10 is typically 20 to 30% too narrow, by our tests."], "caution": "Some of these results are doubtful; see the notes after them.", "values": {"net_doping_per_cm3": [1e+18, 1e+19, 1e+20, 1e+21], "seebeck_coefficient_microvolt_per_K": {"300 K": [-511, -318, -160, -59], "600 K": [-647, -450, -262, -109], "900 K": [-646, -517, -323, -148]}, "seebeck_coefficient_with_scattering_by_density_of_states_microvolt_per_K": {"300 K": [-428, -234, -65, -1], "600 K": [-539, -342, -155, -28], "900 K": [-566, -415, -223, -66]}, "seebeck_coefficient_by_axis_microvolt_per_K": {"best conducting": {"300 K": [-490, -295, -139, -50], "600 K": [-628, -431, -247, -131], "900 K": [-639, -520, -340, -177]}, "second": {"300 K": [-512, -319, -157, -67], "600 K": [-649, -453, -274, -88], "900 K": [-678, -522, -314, -119]}, "third": {"300 K": [-567, -374, -207, -64], "600 K": [-674, -475, -269, -105], "900 K": [-614, -507, -312, -137]}}, "conductivity_over_relaxation_time_1e18_per_ohm_m_s": {"300 K": [0.031, 0.3, 2.7, 18], "600 K": [0.022, 0.22, 2.1, 15], "900 K": [0.018, 0.16, 1.6, 13]}, "conductivity_over_relaxation_time_by_axis_1e18_per_ohm_m_s": {"best conducting": {"300 K": [0.045, 0.44, 3.6, 21], "600 K": [0.027, 0.27, 2.5, 17], "900 K": [0.02, 0.18, 1.8, 16]}, "second": {"300 K": [0.031, 0.31, 2.8, 20], "600 K": [0.022, 0.22, 2.1, 16], "900 K": [0.019, 0.18, 1.7, 13]}, "third": {"300 K": [0.016, 0.16, 1.9, 13], "600 K": [0.018, 0.18, 1.7, 11], "900 K": [0.015, 0.13, 1.3, 9.4]}}, "undoped_seebeck_coefficient_microvolt_per_K": {"600 K": 85, "900 K": 74}, "undoped_seebeck_coefficient_with_scattering_by_density_of_states_microvolt_per_K": {"600 K": -257, "900 K": -23}, "undoped_seebeck_coefficient_by_axis_microvolt_per_K": {"best conducting": {"600 K": 427, "900 K": 268}, "second": {"600 K": 245, "900 K": 172}, "third": {"600 K": -969, "900 K": -628}}, "undoped_conductivity_over_relaxation_time_1e18_per_ohm_m_s": {"600 K": 9e-05, "900 K": 0.0069}, "undoped_conductivity_over_relaxation_time_by_axis_1e18_per_ohm_m_s": {"best conducting": {"600 K": 0.00013, "900 K": 0.01}, "second": {"600 K": 8.4e-05, "900 K": 0.0068}, "third": {"600 K": 5.5e-05, "900 K": 0.0038}}, "undoped_carriers_of_each_sign_per_cm3": {"600 K": 1900000000000000.0, "900 K": 1.9e+17}, "fermi_level_above_the_conduction_band_bottom_eV": {"300 K": [-0.08, -0.02, 0.06, 0.19], "600 K": [-0.25, -0.13, 0.0, 0.17], "900 K": [-0.44, -0.27, -0.08, 0.13]}, "conductivity_mass_in_electron_masses": {"300 K": [0.92, 0.93, 1.0, 1.6], "600 K": [1.3, 1.3, 1.3, 1.9], "900 K": [1.7, 1.7, 1.8, 2.2]}, "seebeck_mass_in_electron_masses": {"300 K": [1.1, 1.2, 1.5, 2.0], "600 K": [1.6, 1.7, 1.7, 2.0], "900 K": [1.9, 1.9, 1.9, 2.0]}, "highest_power_factor_over_relaxation_time_1e10_W_per_m_K2_s": {"300 K": 8.6, "600 K": 20, "900 K": 28}, "doping_at_that_power_factor_per_cm3": {"300 K": 3e+20, "600 K": 5e+20, "900 K": 7e+20}, "seebeck_coefficient_at_that_power_factor_microvolt_per_K": {"300 K": -109, "600 K": -153, "900 K": -169}, "gap_of_these_bands_eV": 1.18}, "structure": {"cell": {"a": 6.986, "b": 8.995, "c": 11.19, "alpha": 100.17, "beta": 99.13, "gamma": 106.04}, "sites": [["Ag", "2i", 0.1678, 0.2753, 0.5006], ["P", "2i", 0.0398, 0.8372, 0.3475], ["P", "2i", 0.0568, 0.4526, 0.2275], ["P", "2i", 0.1099, 0.2362, 0.8538], ["P", "2i", 0.1206, 0.6518, 0.6434], ["P", "2i", 0.1682, 0.8271, 0.0722], ["P", "2i", 0.1813, 0.4949, 0.9027], ["P", "2i", 0.1966, 0.0772, 0.1479], ["P", "2i", 0.2447, 0.6856, 0.3464], ["P", "2i", 0.2684, 0.0797, 0.3506], ["P", "2i", 0.2797, 0.8825, 0.7758], ["P", "2i", 0.3668, 0.5487, 0.6286], ["P", "2i", 0.4112, 0.7758, 0.2101], ["P", "2i", 0.4591, 0.5674, 0.8263], ["P", "2i", 0.449, 0.9979, 0.651], ["P", "2i", 0.4857, 0.177, 0.095]], "relaxed_in": "r²SCAN+rVV10", "starting_structure": "a calculated one from the Materials Project"}, "ground_state": {"method": "r²SCAN+rVV10", "program": "dft", "energy_above_hull_meV_per_atom": 6, "magnetic_order": "none"}, "notes_on_the_results": {"notes": ["The undoped crystal's own electrons and holes change the coefficient by 10 μV/K or more up to 10¹⁸ per cm³ at 900 K, and the second set's often at heavier doping and lower temperature too. Those values hang on the gap, and on giving electrons and holes the same relaxation time. r²SCAN usually makes a gap too narrow. HSE06 gives these bands a gap of 1.64 eV.", "The bands have a gap of 1.18 eV, against a gap of 1.18 eV without spin–orbit coupling.", "Within 0.3 eV of their bottom, the conduction bands have minima at the zone-boundary point k = (0.5, −0.5, 0) (one valley), at a point near k = (−0.45, 0.31, 0.03) (2 valleys, 0.20 eV higher), at a point near k = (0.12, −0.19, 0.44) (2 valleys, 0.20 eV higher) and at the zone-boundary point k = (−0.5, 0.5, 0.5) (one valley, 0.26 eV higher). Here k is in the reciprocal axes of the conventional cell. Valleys with a barrier of under 15 meV between them count as one. Where two bands cross, the interpolation can make the crossing look like a valley.", "The sums count the calculated bands' states within 1.2 eV of the band edges, with BoltzTraP2's limit on the Fermi function's argument (fd._FD_XMAX) set to 60. For the second set, our script finds the mean squared velocity at each energy in bins of 0.005 meV, on up to eight randomly shifted k-meshes.", "BoltzTraP2 interpolated the bands from 1,540 k-points that symmetry leaves distinct, and misses further points near the edges by about 1 meV. The crystal's lattice planes lie up to 10.7 Å apart, so each k-point near a band edge was put on a line of 12 across the zone, at right angles to those planes. As a check, the sums were repeated with lines of half as many, and with a Fourier series that is smoother from one line to the next, each time with other random shifts. That changes the given tables of Seebeck coefficients and conductivities by 3% or less, with a coefficient's size taken as at least 86 μV/K and at most 500.", "The undoped values hang on the gap, and the coefficient above all on the assumption that electrons and holes have the same relaxation time. At 600 and 900 K the two sets disagree even in its sign, so the bands alone don't settle it. At 600 K they hold only for a perfect crystal, since a real one's defects can outnumber so few carriers. At 300 K so few carriers cross the gap that they aren't given."]}, "run_times": {"this_property": ["r²SCAN single point (32 atoms, 18 k-points): 20 s on 4 vCPUs (Intel Xeon 6975P-C).", "r²SCAN single point (32 atoms, 72 k-points): 11 s on 16 vCPUs (AMD EPYC).", "r²SCAN single point with band energies, 3 runs (32 atoms, 18 k-points): from 8 s (bands at 15 k-points) to 38 s (bands at 78 k-points) on 16 vCPUs, summing to 63 s.", "r²SCAN single point with band energies (32 atoms, 18 k-points, bands at 30 k-points): 3 s on one H100 GPU.", "r²SCAN single point with band energies (32 atoms, 18 k-points, bands at 15 k-points): 80 s on 4 vCPUs (AMD EPYC 7R43).", "r²SCAN+SOC single point with band energies, 5 runs (32 atoms, 18 k-points): from 47 s (bands at 37 k-points) to 2.2 min (bands at 138 k-points) on 16 vCPUs (AMD EPYC), summing to 9.4 min.", "r²SCAN+SOC single point with band energies, 6 runs (32 atoms, 18 k-points, bands at 170 k-points): 2.9 to 8.1 min each on 16 vCPUs (Intel Xeon), summing to 29 min.", "BoltzTraP2, band interpolation and Boltzmann transport, 3 runs (32 atoms, 19 bands): from 21 s (1,540 irreducible k-points) to 27 s (1,354 irreducible k-points) on 4 vCPUs (AMD EPYC), summing to 73 s.", "BoltzTraP2, band interpolation and search for valleys (32 atoms, 19 bands, 526 irreducible k-points): 4 s on 4 vCPUs (AMD EPYC).", "Together these used 11 vCPU-hours and 3 s of an H100."]}}